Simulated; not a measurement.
{"formula": "Sc5Ni2As", "space_group": "I4/mcm", "property": "orbital make-up of the electronic states", "method": {"name": "r²SCAN, with Löwdin's projections of the states", "program": "our DFT code", "known_error": "In our tests on 61 crystals, our DFT code and VASP agreed within 0.05 eV on a centre and 1 point on a share nine times in ten, but another choice of orbitals often changes a share by 10 to 60% of itself, and typically moves a centre by 0.1 eV, or by 0.3 for an early metal's d and 0.7 for a metal's p."}, "notes": ["Our DFT code projects the states on free atoms' orbitals, made orthogonal by Löwdin's method, and our own script averages over energy, so counts and shares are approximate.", "A shell's centre is the mean energy of the middle 80% of its filled states, over all its element's atoms, and its marks are the means around their 10% and 90% points. Its count includes its share of the bonds, so a formally empty shell has one too.", "Energies are from the Fermi level, and states are counted down to −12 eV, or −17 for Sc 3d, As 4s and As 4p. A shell may have gaps between its marks, so its centre is a mean and needn't be a level. Weight in a distant band can pull a mark far out, and the centre too.", "Densities of states are of both spins, and are converged to about 5%, except beside narrow peaks and in dips. Those at the Fermi level are averaged over about 0.1 eV, so beside a steep edge they take in its tail.", "The rest of the states lies in shells that aren't named, such as most elements' outer s, or in no orbital, as between the atoms. Most metals' empty p shells aren't projected on, so their neighbours' counts and shares take in part of that weight.", "The d shell of Sc is wide enough to take in part of the neighbours' states, so its weight in the filled states and at the Fermi level can be too high."], "structure": {"cell": {"a": 6.807, "c": 12.827}, "sites": [["Sc", "4c", 0, 0, 0], ["Sc", "16l", 0.1596, 0.6596, 0.1442], ["Ni", "8h", 0.3679, 0.8679, 0], ["As", "4a", 0, 0, 0.25]], "relaxed_in": "r²SCAN", "starting_structure": "a calculated one from the Alexandria database"}, "values": {"filled_shells": {"Sc 3d": {"electrons_per_atom": 1.9, "centre_eV": -1.71, "lower_mark_eV": -3.9, "upper_mark_eV": -0.3}, "Ni 3d": {"electrons_per_atom": 8.9, "centre_eV": -2.22, "lower_mark_eV": -2.9, "upper_mark_eV": -1.4}, "As 4s": {"electrons_per_atom": 1.6, "centre_eV": -11.52, "lower_mark_eV": -11.7, "upper_mark_eV": -9.5}, "As 4p": {"electrons_per_atom": 4.1, "centre_eV": -3.61, "lower_mark_eV": -4.7, "upper_mark_eV": -1.7}}, "states_at_the_fermi_level_per_eV_per_atom": 0.53, "mean_states_per_eV_per_atom_in_ranges_from_the_fermi_level": {"−1.5 to 0 eV": 0.68, "−0.3 to 0 eV": 0.76, "0 to 0.3 eV": 0.75, "0 to 1.5 eV": 1.16}, "shares_at_the_fermi_level_percent": {"Sc 3d": 70, "Ni 3d": 8, "As 4p": 1, "the rest": 20}, "states_at_the_fermi_level_per_eV_per_atom_of_its_element": {"Sc 3d": 0.59, "Ni 3d": 0.18, "As 4s": 0.011, "As 4p": 0.053}}, "ground_state": {"method": "r²SCAN", "program": "our DFT code", "energy_above_hull_meV_per_atom": 16, "magnetic_order": "none"}, "notes_on_the_results": {"notes": ["Within 1.5 eV of the Fermi level the density of states, per eV and atom and averaged over about 0.1 eV, is highest (1.58) at +0.50 eV. Within 1.5 eV of the Fermi level it is lowest (0.37) at −1.35 eV."]}, "run_times": {"this_property": ["Our DFT code, r²SCAN single point with density of states (16 atoms, 6×6×6 k-mesh, 11×11×11 k-mesh for the density of states): 41 s on 16 vCPUs (Intel Xeon)."]}}